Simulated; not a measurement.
{"material": "amorphous Fe₈₅B₁₀Co₅", "nominal_atomic_percent": {"B": 10.0, "Co": 5.0, "Fe": 85.0}, "how_its_cells_were_made": "The learned potential PET-OMat-S 1.0 cooled 4 melts of about 100 atoms (starting temperature 2500 to 2700 K) at 68 to 74 K/ps, with its pressure corrected to DFT's, to 45% of their starting temperature, and then to 300 K in a few ps. VASP, in r²SCAN at one k-point, with collinear spin from a ferromagnetic start, then relaxed each glass's atoms and volume at 0 K. So fast a quench leaves more disorder than a real glass has, and the composition may really crystallise or unmix.", "cell": "Number 2 of 4. One cell's values scatter about the glass's.", "atoms_in_the_cell": {"B": 9, "Co": 5, "Fe": 83}, "structure": {"method": "A learned potential's quench, relaxed in r²SCAN by VASP.", "cubic_cell_side_angstrom": 10.328, "positions_angstrom": {"B": [[2.79, 0.02, 2.43], [8.41, 7.85, 2.67], [5.72, 4.85, 7.13], [9.77, 0.98, 9.66], [2.32, 0.7, 6.79], [4.25, 9.66, 1.26], [0.59, 2.94, 2.08], [5.52, 2.29, 3.77], [7.44, 8.26, 7.59]], "Co": [[2.09, 9.55, 8.22], [6.72, 6.25, 0.06], [7.16, 4.01, 0.89], [5.98, 2.42, 7.4], [3.36, 7.77, 5.01]], "Fe": [[6.07, 0.08, 8.06], [1.23, 1.52, 5.26], [7.65, 2.05, 9.48], [9.32, 0.44, 5.23], [3.63, 1.99, 5.61], [8.66, 6.9, 6.32], [2.53, 5.9, 3.19], [2.21, 5.39, 7.91], [1.2, 6.34, 5.45], [0.46, 6.17, 9.58], [5.37, 1.89, 9.93], [9.17, 6.55, 0.98], [3.81, 1.37, 8.14], [0.87, 1.0, 1.28], [5.07, 6.39, 3.76], [1.38, 7.2, 1.33], [9.59, 1.93, 3.33], [9.84, 2.88, 5.98], [4.32, 7.52, 0.57], [7.22, 1.94, 2.19], [7.59, 2.56, 4.77], [8.83, 4.13, 2.57], [1.07, 3.82, 9.64], [0.19, 0.72, 7.48], [1.6, 1.26, 9.38], [6.11, 8.15, 9.18], [2.26, 4.06, 5.58], [1.7, 2.77, 7.48], [2.17, 9.33, 0.76], [3.49, 3.43, 9.66], [7.3, 7.55, 4.35], [2.42, 7.6, 9.42], [9.68, 2.72, 8.43], [1.48, 8.15, 3.59], [9.03, 4.87, 4.87], [7.74, 9.95, 3.26], [0.51, 4.93, 1.39], [0.82, 4.08, 3.77], [5.38, 3.6, 5.44], [2.55, 3.67, 1.61], [9.56, 8.42, 4.56], [0.65, 0.01, 3.47], [3.19, 7.59, 7.24], [4.88, 2.77, 1.78], [2.33, 1.96, 3.18], [2.7, 5.53, 0.21], [6.37, 4.12, 3.25], [3.1, 10.2, 4.48], [4.01, 5.68, 5.92], [8.07, 1.31, 7.08], [8.78, 7.37, 8.96], [0.09, 9.14, 9.79], [7.32, 9.42, 5.88], [7.82, 3.94, 7.1], [8.17, 9.89, 8.99], [3.62, 8.34, 2.71], [7.25, 6.14, 2.4], [4.54, 6.02, 8.7], [8.76, 0.4, 1.05], [3.38, 1.23, 0.75], [8.7, 4.71, 9.53], [6.05, 4.13, 9.16], [5.79, 0.9, 5.4], [9.38, 9.07, 7.05], [4.93, 0.49, 2.88], [5.34, 8.98, 4.45], [6.02, 8.32, 2.18], [4.14, 9.74, 6.62], [10.05, 6.41, 3.26], [4.84, 5.18, 1.35], [10.03, 8.82, 1.97], [1.34, 9.26, 5.9], [3.87, 3.92, 3.63], [7.88, 8.46, 0.69], [9.46, 2.71, 0.66], [10.15, 5.01, 7.39], [6.27, 10.27, 0.55], [7.08, 6.11, 7.97], [0.7, 7.47, 7.61], [5.69, 7.48, 6.45], [4.12, 9.66, 9.46], [4.0, 3.74, 7.43], [6.75, 5.48, 5.35]]}}, "density": {"method": "The volume that VASP's r²SCAN gave after the learned potential's quench.", "known_error": "Against 31 measured amorphous metals it was 3% high on average, and its root-mean-square error in a change was 9%.", "g_per_cm3": 7.58}}